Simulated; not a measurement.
{"title": "On MgF₂(110), SiCl₂(CH₃)₂ hands one Cl to one Mg atom, and leaves with one of the surface's halogen atoms", "sort": "barrier of a ligand exchange", "process": "A model of a step in thermal atomic layer etching. Materials and reagents are varied systematically, so this pair needn't be a known or workable etch.", "equation": "F* + SiCl₂(CH₃)₂ → Cl* + SiFCl(CH₃)₂", "notation": "A star marks what is bound to the surface. Each gas is the one written molecule, though some would condense or form dimers, as those of Al and Ga do strongly.", "surface": "MgF₂(110). The reacting atom is one of the top Mg atoms, chosen for its low coordination. It starts with 5 F as neighbours, of which no F is terminal. Only paths that hand the ligand to that atom were searched.", "series": [{"series": "On fluorides and fluorinated surfaces, SiCl₂(CH₃)₂ hands one Cl to a metal atom, and leaves with one of the surface's halogen atoms", "what_changes": "the surface", "here": "MgF₂(110)"}, {"series": "On the (110) face of a rutile difluoride, SiCl₂(CH₃)₂ hands one Cl to a metal atom, and leaves with one of the surface's halogen atoms", "what_changes": "the compound", "here": "MgF₂"}, {"series": "On MgF₂(110), a reagent hands one Cl to one Mg atom, and leaves with one of the surface's halogen atoms", "what_changes": "the reagent", "here": "SiCl₂(CH₃)₂"}, {"series": "On MgF₂(110), a compound of Si hands one Cl to one Mg atom, and leaves with one of the surface's halogen atoms", "what_changes": "the ligands that stay", "here": "SiCl₂(CH₃)₂"}], "method": {"slab": "The slab was cut from the crystal, at r²SCAN+rVV10's lattice, as a stoichiometric and nonpolar one whose ending the learned potential PET-MAD chose. Both its sides were relaxed in r²SCAN+rVV10 before its lowest atoms were held. For this record DFT relaxed all but the 40 held atoms of the slab's 144 (Mg₄₈F₉₆), in a periodic cell of 13.02 by 13.78 Å at 62° (1.58 nm²) that is 27.5 Å high.", "dft": "Plane-wave PAW DFT, with a cutoff of 570 eV (around which the plane waves fade out), the Γ point alone, Gaussian smearing of 0.02 eV and a dipole correction. Each gas is one molecule in a box, at the same cutoff. Structures were converged on r²SCAN+rVV10's own forces, to 0.03 eV/Å unless a doubt says otherwise, by our optimiser, in which a learned potential only chooses the next point. Each energy is then a single point with a search for lower electronic states, magnetic ones included. The values in HSE06-D3(BJ), rev-vdW-DF2, RPBE and ωB97M-V are such single points on r²SCAN+rVV10's structures, and not those methods' own minima or saddles. RPBE has no dispersion term, so can put a state that dispersion binds, as it does a large adsorbed molecule, far too high.", "search": "Paths were searched with the potential PET-MAD (PET-MAD-S 1.6, learned from r²SCAN without spin), with D3(BJ) added. From 32 choices of reacting atoms it relaxed 236 poses with the bonds half made, tried to climb from 38 of them to saddles, and drove the bonds from 20 other starts, and found 32 paths, repeats included. The choices were of these sorts: Si goes to a bridging F that isn't bonded to that Mg atom; Si goes to a bridging F of the same Mg atom. 3 of the lowest paths were then tried in DFT. The record gives one that runs downhill from the gas if there is one, and otherwise the lowest, preferring those without side reactions. Each saddle has a negative curvature in DFT, and was followed down on both sides. A lower path, or another reaction altogether, may exist. Any barrier between the gas and the path's start wasn't searched for in DFT. Where a path's products lie above its saddle, it was ranked mostly by their energy in the potential. The potential also searched for deeper bound states, from about 30 starts in which the ligand had already passed.", "zero_point_terms": "They are harmonic, from the vibrations of 20 atoms at and around the reacting bonds, with all the others held.", "warnings": "The optimiser's points go through the program's interface for dynamics, which can warn of a trajectory's energy whenever the search jumps to an unrelated structure. A real change of electronic state at a given structure shows against its single point, and is then listed as a doubt."}, "known_errors": ["This sort missed our check against the temperatures at which chlorosilanes begin to exchange Cl for F on fluoride powders, which tests only an order. Over 14 cases, the path's highest point over the free reagent in r²SCAN+rVV10 put 16 of 22 like pairs (73%) in the measured order, where the mark was 75% and chance gives 50%. No other reagent or sort of surface was tested. Si(CH₃)₄, which doesn't react, lay above SiCl₄ on 5 of the 5 fluorides that have both values, where the mark was 5 of 6. No single step's measured barrier was found.", "A search with twice the effort and another seed led DFT to a highest saddle or a product over 0.1 eV lower in 8 of 28 repeated cases (by up to 1.19 eV), and to another sort of outcome in 3. On bare oxides alone, it found a lower one in 4 of 7. A finer k-mesh changed 14 cases' energies by 0.003 eV on average (0.4% of their mean size), and by at most 0.01.", "Molecules and crystals passed our check of the changes between like cases, against measured or tabulated enthalpies, which include the vibrations that these energies lack. r²SCAN+rVV10's mean errors, with their shares of the enthalpies' mean size, were 0.17 eV (5%) for 19 sublimations of halides, 0.10 eV (9%) for 13 gaseous dimers and adducts, 0.31 eV (33%) for 9 gas reactions that each exchange two to four F for Cl (half of it from InF₃ alone) and 0.33 eV (35%) for 4 reactions that form gaseous acetylacetonates. In the first two groups its values mostly lie above the enthalpies. On r²SCAN+rVV10's structures the four shares were 4, 8, 50 and 52% in HSE06-D3(BJ); 11, 10, 39 and 46% in rev-vdW-DF2; 43, 42, 41 and 53% in RPBE; 4, 5, 35 and 24% in ωB97M-V.", "Energies are electronic ones, extrapolated to no smearing, with no zero-point, thermal or entropy terms and no spin–orbit coupling. They hold for this slab and coverage, and the slab's size wasn't varied for this case."], "reacting_bonds": {"site_and_mechanism": "Si goes to a bridging F that isn't bonded to that Mg atom", "bonds_to_form": ["Cl146–Mg47", "Si145–F133"], "bonds_to_break": ["Si145–Cl146"]}, "outcome": "One saddle was found on the path. Off this path, a larger rise is the leaving molecule's desorption (with any later settling of the surface), after the exchange, from the most strongly bound state that a separate search found.", "values": [{"quantity": "barrier", "definition": "The energy of the saddle less that of the path's start.", "eV": {"r²SCAN+rVV10": 0.9, "HSE06-D3(BJ)": 0.92, "rev-vdW-DF2": 0.85, "RPBE": 0.92, "ωB97M-V": 0.89}, "agreement": "The slab's 4 methods with dispersion span 0.07 eV, or 8% of r²SCAN+rVV10's value.", "zero_point_term_to_add_eV": {"r²SCAN+rVV10": 0.0}}, {"quantity": "saddle's energy from the gas", "definition": "The energy of the saddle less that of the reactants apart. It's negative where the saddle lies below the gas's level.", "eV": {"r²SCAN+rVV10": -0.15, "HSE06-D3(BJ)": -0.18, "rev-vdW-DF2": -0.03, "RPBE": 0.89, "ωB97M-V": -0.15}, "agreement": "The slab's 4 methods with dispersion agree on the sign, and span 0.15 eV, or 100% of r²SCAN+rVV10's value. RPBE, without dispersion, has the opposite sign to r²SCAN+rVV10.", "zero_point_term_to_add_eV": {"r²SCAN+rVV10": 0.02}}, {"quantity": "reverse barrier", "definition": "The energy of the saddle less that of the path's end.", "eV": {"r²SCAN+rVV10": 0.81, "HSE06-D3(BJ)": 0.81, "rev-vdW-DF2": 0.65, "RPBE": 0.48, "ωB97M-V": 0.82}, "agreement": "The slab's 4 methods with dispersion span 0.17 eV, or 21% of r²SCAN+rVV10's value.", "zero_point_term_to_add_eV": {"r²SCAN+rVV10": 0.0}}, {"quantity": "largest rise", "definition": "Each method's own largest rise from one state to a later one, between the reactants and the products, among the path's states that it calculated. In r²SCAN+rVV10 it's from the path's start to the products apart.", "eV": {"r²SCAN+rVV10": 0.93, "HSE06-D3(BJ)": 0.96, "rev-vdW-DF2": 0.87, "RPBE": 0.92, "ωB97M-V": 0.9}, "agreement": "The slab's 4 methods with dispersion span 0.09 eV, or 10% of r²SCAN+rVV10's value.", "zero_point_term_to_add_eV": {"r²SCAN+rVV10": -0.02}}, {"quantity": "adsorption energy", "definition": "The energy of the path's start less that of the reactants apart. It's negative where the gas binds, before it reacts. Only places near the reacting sites were searched.", "eV": {"r²SCAN+rVV10": -1.05, "HSE06-D3(BJ)": -1.1, "rev-vdW-DF2": -0.88, "RPBE": -0.02, "ωB97M-V": -1.03}, "agreement": "The slab's 4 methods with dispersion agree on the sign, and span 0.22 eV, or 21% of r²SCAN+rVV10's value.", "zero_point_term_to_add_eV": {"r²SCAN+rVV10": 0.02}}, {"quantity": "reaction energy", "definition": "The energy of the products apart less that of the reactants apart. It's negative where the step releases energy. The surface after was relaxed from this path's end, and may not be in its lowest form.", "eV": {"r²SCAN+rVV10": -0.12, "HSE06-D3(BJ)": -0.15, "rev-vdW-DF2": -0.01, "RPBE": 0.12, "ωB97M-V": -0.13}, "agreement": "The slab's 4 methods with dispersion agree on the sign, and span 0.14 eV, or 117% of r²SCAN+rVV10's value. RPBE, without dispersion, has the opposite sign to r²SCAN+rVV10.", "zero_point_term_to_add_eV": {"r²SCAN+rVV10": 0.0}}, {"quantity": "reaction energy before anything leaves", "definition": "The energy of the path's end less that of the reactants apart.", "eV": {"r²SCAN+rVV10": -0.96, "HSE06-D3(BJ)": -0.99, "rev-vdW-DF2": -0.68, "RPBE": 0.41, "ωB97M-V": -0.97}, "agreement": "The slab's 4 methods with dispersion agree on the sign, and span 0.31 eV, or 32% of r²SCAN+rVV10's value. RPBE, without dispersion, has the opposite sign to r²SCAN+rVV10.", "zero_point_term_to_add_eV": {"r²SCAN+rVV10": 0.03}}, {"quantity": "desorption energy of what leaves", "definition": "The energy of the products apart less that of the path's end. It includes the surface's relaxation afterwards, and no barrier to it was searched for.", "eV": {"r²SCAN+rVV10": 0.83, "HSE06-D3(BJ)": 0.85, "rev-vdW-DF2": 0.67, "RPBE": -0.29, "ωB97M-V": 0.83}, "agreement": "The slab's 4 methods with dispersion agree on the sign, and span 0.18 eV, or 22% of r²SCAN+rVV10's value. RPBE, without dispersion, has the opposite sign to r²SCAN+rVV10.", "zero_point_term_to_add_eV": {"r²SCAN+rVV10": -0.03}}, {"quantity": "energy of the deepest bound state that a separate search found", "definition": "From the reactants apart. The potential proposed it, and DFT relaxed it. The way into it wasn't calculated. In it the exchange is done, and the molecule that is to leave is still adsorbed. It has the bonds Mg27–Cl147 2.66, Mg34–Cl146 2.41, Mg36–Cl146 2.41, Mg41–F133 2.03, F133–Si145 1.63, Si145–Cl147 2.09, Si145–C148 1.83 and Si145–C152 1.83 Å.", "eV": {"r²SCAN+rVV10": -1.52, "HSE06-D3(BJ)": -1.55, "rev-vdW-DF2": -1.21, "RPBE": -0.24, "ωB97M-V": -1.5}, "agreement": "The slab's 4 methods with dispersion agree on the sign, and span 0.34 eV, or 22% of r²SCAN+rVV10's value. RPBE, without dispersion, has the same sign as r²SCAN+rVV10."}, {"quantity": "rise from that state", "definition": "The energy of the leaving gas and the surface after the step, less that state's. It is the leaving molecule's desorption (with any later settling of the surface), after the exchange, from the most strongly bound state that a separate search found. It matters only if the molecule reaches that state. The other values count from the path's own states.", "eV": {"r²SCAN+rVV10": 1.4, "HSE06-D3(BJ)": 1.41, "rev-vdW-DF2": 1.2, "RPBE": 0.36, "ωB97M-V": 1.37}, "agreement": "The slab's 4 methods with dispersion span 0.21 eV, or 15% of r²SCAN+rVV10's value."}], "rate_constants": {"about": "log₁₀ of rates in s⁻¹ over one saddle at one site, by harmonic transition-state theory. Each takes its method's energies, and r²SCAN+rVV10's quantum vibrations of the atoms that the zero-point terms cover, with those under 50 cm⁻¹ raised to that. The spread is that of the methods with dispersion. It isn't the whole error, since tunnelling, other paths, anharmonic motion and the other atoms' entropy are left out. None is given where a barrier is too low for the theory, or from a molecule that the method binds by under 3kT. They haven't been checked against measurements, and aren't rates of growth or etching.", "tables": [{"of": "From the gas over the saddle. It's for a free site and an ideal gas at 1 Torr, and holds while adsorbed molecules mostly desorb again. None is given where they would mostly fill the site.", "rates": [{"celsius": 150, "log10_per_second": {"r²SCAN+rVV10": 1.1, "HSE06-D3(BJ)": null, "rev-vdW-DF2": -0.4, "RPBE": -11.3, "ωB97M-V": 1.0}}, {"celsius": 250, "log10_per_second": {"r²SCAN+rVV10": 0.9, "HSE06-D3(BJ)": 1.3, "rev-vdW-DF2": -0.3, "RPBE": -9.1, "ωB97M-V": 0.9}, "spread_in_decades": 1.6}, {"celsius": 350, "log10_per_second": {"r²SCAN+rVV10": 0.8, "HSE06-D3(BJ)": 1.1, "rev-vdW-DF2": -0.1, "RPBE": -7.6, "ωB97M-V": 0.8}, "spread_in_decades": 1.2}]}, {"of": "From the path's start over the saddle. The molecule can desorb instead, so this doesn't rank gases by how readily they react.", "rates": [{"celsius": 150, "log10_per_second": {"r²SCAN+rVV10": 1.1, "HSE06-D3(BJ)": 0.9, "rev-vdW-DF2": 1.7, "RPBE": null, "ωB97M-V": 1.3}, "spread_in_decades": 0.8}, {"celsius": 250, "log10_per_second": {"r²SCAN+rVV10": 3.2, "HSE06-D3(BJ)": 3.0, "rev-vdW-DF2": 3.7, "RPBE": null, "ωB97M-V": 3.4}, "spread_in_decades": 0.7}, {"celsius": 350, "log10_per_second": {"r²SCAN+rVV10": 4.6, "HSE06-D3(BJ)": 4.4, "rev-vdW-DF2": 5.0, "RPBE": null, "ωB97M-V": 4.7}, "spread_in_decades": 0.6}]}, {"of": "Backwards from the path's end over the saddle. The molecule can desorb instead, so this doesn't rank gases by how readily they react.", "rates": [{"celsius": 150, "log10_per_second": {"r²SCAN+rVV10": 2.5, "HSE06-D3(BJ)": 2.5, "rev-vdW-DF2": 4.4, "RPBE": null, "ωB97M-V": 2.4}, "spread_in_decades": 2.0}, {"celsius": 250, "log10_per_second": {"r²SCAN+rVV10": 4.3, "HSE06-D3(BJ)": 4.3, "rev-vdW-DF2": 5.9, "RPBE": null, "ωB97M-V": 4.2}, "spread_in_decades": 1.7}, {"celsius": 350, "log10_per_second": {"r²SCAN+rVV10": 5.6, "HSE06-D3(BJ)": 5.6, "rev-vdW-DF2": 6.9, "RPBE": null, "ωB97M-V": 5.5}, "spread_in_decades": 1.4}]}]}, "notes": ["Once the gas had left, the ligand moved to another atom, from Mg47 to Mg34 and Mg36."], "states": {"about": "All of these are r²SCAN+rVV10's, unless a key names another method. An atom's number is its place in the cell, and a bonded neighbour is any atom within about 1.3 times the sum of the covalent radii, which at a saddle can be a mere contact. Energies count from the surface before the step, with any arriving gas far away. An imaginary wavenumber is from DFT's curvature along a direction that the optimiser's model gave, so its size is a lower limit. A slab's gap and edges are those of the whole thin slab at its k-points, surface states and underside included, so they aren't the material's own. Where a molecule has no bound empty level, its LUMO is a state of its box. The dipole is the whole cell's, and is positive where its positive end is on top.", "in_order": [{"state": "the surface before the step", "is": "a minimum", "bonded_neighbours_Å": {"Mg47": "F111 1.91, F96 1.96, F128 1.96, F121 1.96, F118 1.96", "F133": "Mg34 1.90, Mg36 1.90"}, "bader_charges_e": {"Mg47": 1.8, "F133": -0.89}, "gap_eV": {"r²SCAN+rVV10": 6.8, "HSE06-D3(BJ)": 8.13}, "band_edges_from_the_vacuum_eV": {"r²SCAN+rVV10": {"highest_filled": -9.2, "lowest_empty": -2.39}, "HSE06-D3(BJ)": {"highest_filled": -10.34, "lowest_empty": -2.21}}, "dipole_e_Å": 0.0}, {"state": "the arriving gas", "is": "a molecule of SiC₂H₆Cl₂", "lengths_Å": {"Si145–Cl146": 2.06}, "bonded_neighbours_Å": {"Si145": "C148 1.85, C152 1.85, Cl146 2.06, Cl147 2.06", "Cl146": "Si145 2.06"}, "bader_charges_e": {"Si145": 2.97, "Cl146": -0.79}, "homo_lumo_gap_eV": {"r²SCAN+rVV10": 7.34, "HSE06-D3(BJ)": 7.61}}, {"state": "the path's start", "is": "a minimum", "energy_eV": -1.05, "lengths_Å": {"Cl146–Mg47": 2.66, "Si145–F133": 4.03, "Si145–Cl146": 2.09}, "bonded_neighbours_Å": {"Mg47": "F111 1.95, F96 1.97, F121 1.97, F128 1.98, F118 1.98, Cl146 2.66", "F133": "Mg36 1.91, Mg34 1.91", "Si145": "C148 1.83, C152 1.84, Cl146 2.09, Cl147 2.09", "Cl146": "Si145 2.09, Mg47 2.66"}, "bader_charges_e": {"Mg47": 1.79, "F133": -0.89, "Si145": 2.95, "Cl146": -0.79, "sum over the atoms from the gas": 0.05}, "gap_eV": {"r²SCAN+rVV10": 6.52, "HSE06-D3(BJ)": 7.36}, "dipole_e_Å": 0.89, "other_bonds_since_the_reactants": "Mg48–Cl147 formed"}, {"state": "the saddle", "is": "a saddle", "energy_eV": -0.15, "lengths_Å": {"Cl146–Mg47": 2.62, "Si145–F133": 2.3, "Si145–Cl146": 2.24}, "angles_deg": {"Si145–Cl146–Mg47": 127, "Cl146–Si145–F133": 76}, "imaginary_wavenumber_per_cm": 107, "bonded_neighbours_Å": {"Mg47": "F96 1.98, F111 1.99, F118 1.99, F121 1.99, F128 1.99, Cl146 2.62", "F133": "Mg34 1.96, Mg36 1.98", "Si145": "C148 1.84, C152 1.86, Cl147 2.11, Cl146 2.24", "Cl146": "Si145 2.24, Mg47 2.62"}, "bader_charges_e": {"Mg47": 1.79, "F133": -0.89, "Si145": 2.91, "Cl146": -0.79}, "gap_eV": {"r²SCAN+rVV10": 5.53, "HSE06-D3(BJ)": 6.35}, "dipole_e_Å": 0.34}, {"state": "the path's end", "is": "a minimum", "energy_eV": -0.96, "lengths_Å": {"Cl146–Mg47": 2.34, "Si145–F133": 1.67, "Si145–Cl146": 3.51}, "bonded_neighbours_Å": {"Mg47": "F96 2.00, F128 2.00, F121 2.05, F118 2.05, F111 2.07, Cl146 2.34", "F133": "Si145 1.67, Mg36 2.23, Mg34 2.23", "Si145": "F133 1.67, C148 1.82, C152 1.82, Cl147 2.12", "Cl146": "Mg47 2.34"}, "bader_charges_e": {"Mg47": 1.78, "F133": -0.92, "Si145": 3.02, "Cl146": -0.85}, "gap_eV": {"r²SCAN+rVV10": 4.63, "HSE06-D3(BJ)": 5.44}, "dipole_e_Å": 0.36, "other_bonds_since_the_reactants": "Mg42–Cl147 formed"}, {"state": "the surface after the step", "is": "a minimum", "lengths_Å": {"Cl146–Mg47": 3.78}, "bonded_neighbours_Å": {"Mg47": "F111 1.92, F128 1.96, F96 1.96, F121 1.97, F118 1.97", "Cl146": "Mg36 2.39, Mg34 2.39"}, "bader_charges_e": {"Mg47": 1.8, "Cl146": -0.84}, "gap_eV": {"r²SCAN+rVV10": 5.3, "HSE06-D3(BJ)": 6.14}, "band_edges_from_the_vacuum_eV": {"r²SCAN+rVV10": {"highest_filled": -7.88, "lowest_empty": -2.58}, "HSE06-D3(BJ)": {"highest_filled": -8.52, "lowest_empty": -2.39}}, "dipole_e_Å": -0.18, "other_bonds_since_the_reactants": "Mg34–Cl146 and Mg36–Cl146 formed"}, {"state": "the leaving gas", "is": "a molecule of SiC₂H₆ClF", "lengths_Å": {"Si145–F133": 1.6}, "bonded_neighbours_Å": {"F133": "Si145 1.60", "Si145": "F133 1.60, C148 1.84, C152 1.84, Cl147 2.06"}, "bader_charges_e": {"F133": -0.87, "Si145": 3.08}, "homo_lumo_gap_eV": {"r²SCAN+rVV10": 7.41, "HSE06-D3(BJ)": 7.7}}]}, "structures": {"about": "Positions in Å of the reacting groups and the atoms that hold them, with the vacuum along +z. The minima and saddles are r²SCAN+rVV10's. The slab is periodic in its plane, so two bonded atoms may be printed a cell apart.", "the path's start": "Mg34 6.51 1.52 13.93; Mg36 6.51 4.55 13.88; Mg42 9.77 3.04 13.71; Mg47 3.25 3.04 13.78; Mg48 3.25 6.07 13.78; F96 2.01 4.56 13.82; F111 3.26 3.02 11.83; F118 4.49 1.50 13.86; F121 4.50 4.55 13.86; F128 2.02 1.49 13.86; F133 6.50 3.05 15.06; Si145 3.69 4.55 17.54; Cl146 3.11 2.88 16.43; Cl147 3.16 6.24 16.43; C148 5.50 4.52 17.81; H149 5.81 5.42 18.36; H150 5.77 3.64 18.39; H151 6.04 4.49 16.86; C152 2.62 4.57 19.04; H153 1.57 4.60 18.75; H154 2.80 3.68 19.64; H155 2.84 5.45 19.65", "the saddle": "Mg34 6.52 1.48 13.84; Mg36 6.52 4.57 13.81; Mg42 9.79 3.04 13.74; Mg47 3.33 3.05 13.84; Mg48 3.28 6.07 13.70; F96 2.06 4.57 13.91; F111 3.23 3.02 11.85; F118 4.53 1.47 13.80; F121 4.55 4.60 13.58; F128 2.06 1.52 13.95; F133 6.36 3.03 15.04; Si145 5.96 3.39 17.27; Cl146 3.95 3.62 16.31; Cl147 7.97 4.00 17.01; C148 5.97 1.61 17.72; H149 6.74 1.45 18.48; H150 5.00 1.34 18.15; H151 6.18 0.95 16.88; C152 5.52 4.56 18.65; H153 5.51 5.59 18.29; H154 4.54 4.33 19.07; H155 6.28 4.49 19.44", "the path's end": "Mg34 6.51 1.41 13.71; Mg36 6.51 4.66 13.71; Mg42 9.78 3.04 13.80; Mg47 3.27 3.04 13.96; Mg48 3.26 6.06 13.72; F96 2.02 4.59 13.85; F111 3.25 3.04 11.89; F118 4.56 1.47 13.72; F121 4.56 4.60 13.71; F128 2.02 1.49 13.85; F133 6.68 3.04 15.22; Si145 7.18 3.04 16.82; Cl146 3.71 3.04 16.27; Cl147 9.27 3.03 16.49; C148 6.73 1.48 17.64; H149 7.20 1.46 18.63; H150 5.64 1.45 17.77; H151 7.03 0.60 17.07; C152 6.73 4.60 17.64; H153 7.03 5.47 17.07; H154 5.65 4.62 17.77; H155 7.21 4.62 18.63", "the deeper bound state": "Mg27 9.76 -3.04 13.76; Mg34 6.52 1.45 13.92; Mg36 6.51 4.62 13.93; Mg41 9.77 0.00 13.76; Mg47 3.26 3.03 13.73; F96 2.03 4.55 13.92; F111 3.25 3.03 11.81; F118 4.49 1.50 13.89; F121 4.49 4.56 13.89; F128 2.03 1.51 13.93; F133 9.74 -0.08 15.78; Si145 9.71 -1.01 17.13; Cl146 6.54 3.02 15.74; Cl147 9.75 -2.97 16.42; C148 8.10 -0.70 17.93; H149 7.30 -0.89 17.21; H150 7.96 -1.35 18.80; H151 8.03 0.34 18.25; C152 11.29 -0.68 17.99; H153 12.12 -0.82 17.29; H154 11.32 0.35 18.36; H155 11.42 -1.35 18.84"}, "run_times": ["search for a molecule's low forms with the learned potential OrbMol-v2, 2 runs (11 atoms): 19 s each on 8 vCPUs (AMD EPYC).", "search for the step's paths with the learned potential PET-MAD and D3(BJ) (155 atoms): 6,109 s on 16 vCPUs (AMD EPYC).", "r²SCAN+rVV10 relaxation, with the learned potential PET-MAD choosing the steps, 12 runs (144 to 155 atoms): 34 to 464 s each on 16 vCPUs (AMD EPYC, Intel Xeon).", "r²SCAN+rVV10 single point, with a search for lower electronic states, 15 runs (144 to 155 atoms): 64 to 277 s each on 16 vCPUs (AMD EPYC, Intel Xeon).", "r²SCAN+rVV10 relaxation of a molecule in the DFT code, with the learned potential PET-MAD choosing the steps, 3 runs (11 atoms): 19 to 38 s each on 8 vCPUs (AMD EPYC).", "r²SCAN+rVV10 single point of a molecule in the DFT code, with a search for lower electronic states, 5 runs (11 atoms): 28 to 43 s each on 8 vCPUs (AMD EPYC).", "r²SCAN+rVV10 search for saddles and their ends in the DFT code, with the learned potential PET-MAD choosing the steps (155 atoms): 2,840 s on 16 vCPUs (Intel Xeon).", "rev-vdW-DF2 single point of a molecule in the DFT code, with a search for lower electronic states, 4 runs (11 atoms): 21 to 32 s each on 8 vCPUs (AMD EPYC).", "RPBE single point of a molecule in the DFT code, with a search for lower electronic states, 4 runs (11 atoms): 11 to 16 s each on 8 vCPUs (AMD EPYC).", "HSE06-D3(BJ) single point of a molecule in the DFT code, with a search for lower electronic states, 4 runs (11 atoms): 25 to 34 s each on 8 vCPUs (AMD EPYC).", "ωB97M-V single point of a molecule in the DFT code, with a search for lower electronic states, 2 runs (11 atoms): 68 to 112 s each on 8 vCPUs (AMD EPYC).", "rev-vdW-DF2 single point, with a search for lower electronic states, 4 runs (144 to 155 atoms): 40 to 191 s each on 16 vCPUs (AMD EPYC, Intel Xeon).", "RPBE single point, with a search for lower electronic states, 4 runs (144 to 155 atoms): 31 to 71 s each on 16 vCPUs (AMD EPYC, Intel Xeon).", "HSE06-D3(BJ) single point, with a search for lower electronic states, 2 runs (144 atoms): 271 to 545 s each on 16 vCPUs (AMD EPYC, Intel Xeon).", "ωB97M-V single point, with a search for lower electronic states, 2 runs (144 atoms): 1,179 to 1,637 s each on 16 vCPUs (AMD EPYC, Intel Xeon).", "rev-vdW-DF2 single points on 4 structures in the DFT code, with a search for lower electronic states (155 atoms): 395 s on 16 vCPUs (AMD EPYC).", "RPBE single points on 4 structures in the DFT code, with a search for lower electronic states (155 atoms): 209 s on 16 vCPUs (AMD EPYC).", "HSE06-D3(BJ) single points on 4 structures in the DFT code, with a search for lower electronic states (155 atoms): 107 s on one H100.", "ωB97M-V single points on 4 structures in the DFT code, with a search for lower electronic states (155 atoms): 143 s on one H100.", "r²SCAN+rVV10 force constants by finite differences in the DFT code, 5 runs (144 to 155 atoms): 638 to 3,518 s each on 16 vCPUs (AMD EPYC, Intel Xeon).", "r²SCAN+rVV10 force constants by finite differences in the DFT code, 2 runs (11 atoms): 260 to 350 s each on 8 vCPUs (AMD EPYC).", "search for bound states with the learned potential PET-MAD and D3(BJ) (155 atoms): 508 s on 16 vCPUs (AMD EPYC).", "HSE06-D3(BJ) single point, with a search for lower electronic states, 2 runs (144 to 155 atoms): 17 to 21 s each on one H100.", "ωB97M-V single point, with a search for lower electronic states (155 atoms): 37 s on one H100.", "ωB97M-V single point, with a search for lower electronic states (144 atoms): 32 s on one H200.", "search for low forms with the learned potential PET-MAD and D3(BJ) (144 atoms): 1,220 s on 16 vCPUs (AMD EPYC).", "r²SCAN+rVV10 relaxation of a molecule in the DFT code, with the learned potential OrbMol-v2 choosing the steps, 2 runs (11 atoms): 19 to 20 s each on 16 vCPUs (AMD EPYC).", "a run of the DFT code that needed more memory, 2 runs (11 atoms): 52 to 53 s each on 8 vCPUs (AMD EPYC).", "ωB97M-V single point of a molecule in the DFT code, with a search for lower electronic states, 2 runs (11 atoms): 19 to 21 s each on one H200."]}